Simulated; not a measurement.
{"formula": "Tl4As", "space_group": "P4/nbm", "property": "Bader charges", "method": {"name": "r²SCAN+rVV10, with Bader's analysis of the density", "program": "our DFT code", "known_error": "In our tests on over 100 crystals, our DFT code's and VASP's mean charges of an element differed by 0.01 e in the median, and by about 0.3 e at most, in perchlorates, where our DFT code's match a calculation with all the electrons."}, "notes": ["A Bader charge is not an oxidation state: in a salt it's usually smaller, and in an alloy it also counts how the atoms share the space.", "Our own script averages the atoms' charges, and gives any maximum of the density on a bond between two like atoms of a non-metal or metalloid to those atoms.", "Electrons between the atoms, as in an electride, count as an atom's unless the density has a maximum there.", "The values leave out spin–orbit coupling."], "values": {"mean_charges_e": {"Tl": 0.17, "As": -0.69}, "mean_basin_volumes_Å3": {"Tl": 30.3, "As": 26.9}}, "structure": {"origin_choice": 2, "cell": {"a": 6.733, "c": 6.529}, "sites": [["Tl", "8m", 0.0746, 0.9254, 0.2702], ["As", "2a", 0.25, 0.25, 0]], "relaxed_in": "r²SCAN+rVV10", "starting_structure": "a calculated one from the Alexandria database"}, "ground_state": {"method": "r²SCAN+rVV10", "program": "our DFT code", "energy_above_hull_meV_per_atom": 27, "magnetic_order": "none"}, "notes_on_the_results": {"notes": ["The remaining notes are on the crystal's structure and ground state.", "The crystal's relaxation began in space group P2/c with 10 atoms in the primitive cell, and ended within 0.03 Å of the higher symmetry of space group P4/nbm."]}, "run_times": {"this_property": ["Our DFT code, r²SCAN+rVV10 single point with Bader charges (10 atoms, 288 k-points): 16 s on 16 vCPUs (Intel Xeon)."]}}